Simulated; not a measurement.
{"formula": "OsBe4Si", "space_group": "F-43m", "property": "Bader charges", "method": {"name": "r²SCAN, with Bader's analysis of the density", "program": "our DFT code", "known_error": "In our tests on over 100 crystals, our DFT code's and VASP's mean charges of an element differed by 0.01 e in the median, and by about 0.3 e at most, in perchlorates, where our DFT code's match a calculation with all the electrons."}, "notes": ["A Bader charge is not an oxidation state: in a salt it's usually smaller, and in an alloy it also counts how the atoms share the space.", "Our own script averages the atoms' charges, and gives any maximum of the density on a bond between two like atoms of a non-metal or metalloid to those atoms.", "Electrons between the atoms, as in an electride, count as an atom's unless the density has a maximum there.", "The values leave out spin–orbit coupling."], "caution": "The crystal's structure or ground state is in some doubt; see the notes after the results.", "values": {"mean_charges_e": {"Os": -4.87, "Be": 1.54, "Si": 0.18}, "mean_basin_volumes_Å3": {"Os": 29.6, "Be": 1.9, "Si": 12.0}, "electrons_outside_the_atoms_per_formula_unit": 1.48}, "structure": {"cell": {"a": 6}, "sites": [["Os", "4a", 0, 0, 0], ["Be", "16e", 0.6249, 0.6249, 0.6249], ["Si", "4c", 0.25, 0.25, 0.25]], "relaxed_in": "r²SCAN", "starting_structure": "a calculated one from the Alexandria database"}, "ground_state": {"method": "r²SCAN", "program": "our DFT code", "energy_above_hull_meV_per_atom": 0, "magnetic_order": "none"}, "notes_on_the_results": {"notes": ["The density has maxima away from the nuclei, whose 1.48 electrons per formula unit belong to no atom.", "The basins leave out 9% of the cell, where the density is under 0.001 electrons per bohr³ or belongs to no atom.", "The remaining notes are on the crystal's structure and ground state.", "The ground state's bands, in r²SCAN, touch or overlap only slightly, and that functional can close a real gap."]}, "run_times": {"this_property": ["Our DFT code, r²SCAN single point with Bader charges (6 atoms, 12×12×12 k-mesh): 14 s on 4 vCPUs (AMD EPYC)."]}}